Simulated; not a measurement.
{"formula": "Ta3Mo4Cr", "space_group": "P4/mmm", "property": "electric field gradients and quadrupole couplings", "method": {"name": "r²SCAN", "program": "dft", "known_error": "In our tests on 74 crystals, 83 quadrupole couplings of various elements lay typically 10% from the measured ones, and within 25% four times in five, though small ones can be far off."}, "notes": ["The gradients are for atoms at rest. Vzz is the tensor's principal value of largest size. A coupling is the size of eQVzz/h, for the isotope's tabulated quadrupole moment Q (Stone, IAEA, INDC(NDS)-0833, 2021). A site's number counts its element's sites in the structure's order.", "Spin–orbit coupling is left out, which can move the gradients at and beside Ta. In our tests it moved some heavy elements' by next to nothing, and Bi's in Bi₂Se₃ by over half.", "The remaining notes are on the crystal's structure and ground state.", "r²SCAN puts the magnetic metals Cr, Fe and Co too low in energy beside many of their compounds, so one that has been made can seem unstable, most of all where that element is among its competing phases."], "caution": "Some of these results are doubtful; see the notes after them.", "structure": {"cell": {"a": 3.167, "c": 12.69}, "sites": [["Ta", "1a", 0, 0, 0], ["Ta", "2g", 0, 0, 0.2553], ["Mo", "2h", 0.5, 0.5, 0.129], ["Mo", "2h", 0.5, 0.5, 0.3857], ["Cr", "1b", 0, 0, 0.5]], "relaxed_in": "r²SCAN", "starting_structure": "a calculated one from the Alexandria database"}, "values": {"sites": {"Ta1": {"Vzz_1e21_V_per_m2": null}, "Ta2": {"Vzz_1e21_V_per_m2": 2.62, "asymmetry": 0.0, "isotope": "181Ta", "quadrupole_coupling_size_MHz": 201, "highest_NQR_line_MHz": 43.0}, "Mo1": {"Vzz_1e21_V_per_m2": 2.12, "asymmetry": 0.0, "isotope": "95Mo", "quadrupole_coupling_size_MHz": 1.13, "highest_NQR_line_MHz": 0.338}, "Mo2": {"Vzz_1e21_V_per_m2": -0.64, "asymmetry": 0.0, "isotope": "95Mo", "quadrupole_coupling_size_MHz": 0.342, "highest_NQR_line_MHz": 0.103}, "Cr": {"Vzz_1e21_V_per_m2": -2.32, "asymmetry": 0.0, "Vzz_axis": "along c", "isotope": "53Cr", "quadrupole_coupling_size_MHz": 8.42, "highest_NQR_line_MHz": 4.21}}}, "ground_state": {"method": "r²SCAN", "program": "dft", "energy_above_hull_meV_per_atom": 100, "magnetic_order": "none"}, "notes_on_the_results": {"notes": ["In 10²¹ V/m², Vzz comes out as +0.28 (asymmetry 0.00) at Ta1. That isn't given as a value, since it changes much with the k-points.", "By Löwdin's projections, Cr's d orbitals hold 5.14 electrons, and dxy + dx²−y² − (dxz + dyz)/2 − dz² is −0.07, with z along the axis of Vzz. These counts move charge from anions to cations, so they compare only between sites with like neighbours, and to about 0.03 electron. A positive imbalance makes Vzz more positive, but uneven p orbitals, which aren't counted, often outweigh it.", "At Ta2, Mo1 and Mo2, a coarser mesh of k-points may change the gradient by up to a quarter, or by 0.04 × 10²¹ V/m² where it is small."]}, "run_times": {"this_property": ["r²SCAN single point with electric field gradients (8 atoms, 3,240 k-points): 17 s on 16 vCPUs (Intel Xeon).", "r²SCAN single point with electric field gradients (8 atoms, 1,452 k-points): 46 s on 4 vCPUs (Intel Xeon).", "r²SCAN single point (8 atoms, 676 k-points): 22 s on 4 vCPUs (Intel Xeon).", "Together these used 9.1 vCPU-minutes."]}}